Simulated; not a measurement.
{"formula": "FeSO4", "space_group": "Cmcm", "property": "surface energy and band edges", "of": {"face": "(1 1 2)", "termination": "O, with O at 0.28 Å and O at 0.50 Å beneath it as cut"}, "method": {"name": "r²SCAN+U (U = 2.5 eV on Fe) on a slab", "program": "dft"}, "notes": ["Those differ slightly, which adds to the error of any difference between the runs, and can by itself fail a check.", "The cut breaks 7.6 Fe–O (2.20 Å) and 3.8 S–O (1.46 Å) bonds per nm², for the two new faces together.", "In the slab's middle, the orbitals that have a U started from the crystal's own filling. Near its faces they went on from a thinner slab's, which had started from that too. The free atoms were slightly shaken. The outer ions' other fillings weren't searched, and one may lie lower.", "The slab is bare and stoichiometric. A learned potential (PET-OMat) chose its cut and starting positions, from which r²SCAN+U relaxed it, with its middle held.", "The remaining notes are on the crystal's structure and ground state.", "In our tests on oxides, the gap in r²SCAN with a U missed measured ones by 0.5 eV on average, and was about as often too wide as too narrow.", "r²SCAN+U can choose the wrong magnetic order, or give one to a crystal that really has none."], "caution": "Some of these results are doubtful; see the notes after them.", "values": {"surface_energy_J_per_m2": null, "ionisation_energy_eV": null, "electron_affinity_eV": null}, "structure": {"cell": {"a": 5.274, "b": 8.015, "c": 6.606}, "sites": [["Fe", "4a", 0, 0, 0], ["S", "4c", 0, 0.349, 0.25], ["O", "8f", 0, 0.2483, 0.0651], ["O", "8g", 0.2312, 0.4571, 0.25]], "relaxed_in": "r²SCAN+U (U = 2.5 eV on Fe)", "starting_structure": "a calculated one from the Materials Project", "slab": {"atoms": 144, "thickness_A": 15.9, "surface_cell": {"a": 9.59, "b": 11.65, "gamma": 71.0}}}, "ground_state": {"method": "r²SCAN+U", "program": "dft", "energy_above_hull_meV_per_atom": 0, "magnetic_order": "antiferromagnetic"}, "notes_on_the_results": {"notes": ["The slab, or the cell that it's set against, may not have kept the crystal's state of spins and orbitals. So its figures are unreliable, and none is given as a value."], "on_the_method": {"known_error": "None applies, since it gives no value."}}, "run_times": {"this_property": ["The learned potential PET-OMat, first guess at the structure, which DFT may not use (24 atoms): 10 s on 4 vCPUs (Intel Xeon).", "The learned potential PET-OMat, screening and relaxations of candidate slabs, 4 runs: from 1.7 min (at most 96 atoms, 1 face) to 6.0 min (at most 200 atoms, 4 faces) on 16 vCPUs (Intel Xeon), summing to 15 min.", "r²SCAN+U relaxation in a fixed cell, 12 runs (spin-polarised): from 53 s (24 atoms, 72 k-points, 6 steps) to 10 min (96 atoms, 4 k-points, cell with vacuum, 8 steps) on 16 vCPUs (AMD EPYC), summing to 57 min.", "r²SCAN+U single point (24 atoms, 60 k-points, spin-polarised): 33 s on 4 vCPUs (AMD EPYC).", "r²SCAN+U single point, 16 runs (spin-polarised): from 11 s (24 atoms, 72 k-points) to 4.9 min (144 atoms, 6 k-points, cell with vacuum) on 16 vCPUs (AMD EPYC), summing to 33 min.", "r²SCAN+U single point with band energies, 5 runs (spin-polarised, cell with vacuum): from 6.2 min (144 atoms, 6 k-points, bands at 17 k-points) to 8.4 min (144 atoms, 6 k-points, bands at 14 k-points) on 16 vCPUs (AMD EPYC), summing to 36 min.", "r²SCAN+U single point with band energies, 2 runs (24 atoms, bands at 1 k-point, spin-polarised): 15 s (24 k-points) and 17 s (36 k-points) on 4 vCPUs (AMD EPYC).", "r²SCAN+U relaxation in a fixed cell (96 atoms, 4 k-points, spin-polarised, cell with vacuum, 5 steps): 39 min on 16 vCPUs (AMD EPYC).", "HSE06 single point with band energies (24 atoms, 24 k-points, bands at 1 k-point, spin-polarised): 55 s on 16 vCPUs (AMD EPYC).", "HSE06 single point, with its SCF unconverged, 3 runs (96 atoms, 4 k-points, spin-polarised, cell with vacuum): 24 to 39 min each on 32 vCPUs (AMD EPYC), summing to 88 min.", "HSE06 single point, with its SCF unconverged, 2 runs (72 atoms, 4 k-points, spin-polarised, cell with vacuum): 18 to 20 min each on 16 vCPUs (AMD EPYC).", "HSE06 single point, unfinished (96 atoms, 4 k-points, spin-polarised, cell with vacuum): 5.0 h on 32 vCPUs (AMD EPYC).", "HSE06 single point, unfinished, 2 runs (72 atoms, 4 k-points, spin-polarised, cell with vacuum): 5.0 h each on 16 vCPUs (AMD EPYC).", "Together these used 426 vCPU-hours.", "These runs were for 5 cuts of its faces together."]}}